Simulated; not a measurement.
{"formula": "Ti6Zn5Ga", "space_group": "Cmmm", "property": "orbital make-up of the electronic states", "method": {"name": "r²SCAN, with Löwdin's projections of the states", "program": "our DFT code", "known_error": "In our tests on 61 crystals, our DFT code and VASP agreed within 0.05 eV on a centre and 1 point on a share nine times in ten, but another choice of orbitals often changes a share by 10 to 60% of itself, and typically moves a centre by 0.1 eV, or by 0.3 for an early metal's d and 0.7 for a metal's p."}, "notes": ["Our DFT code projects the states on free atoms' orbitals, made orthogonal by Löwdin's method, and our own script averages over energy, so counts and shares are approximate.", "A shell's centre is the mean energy of the middle 80% of its filled states, over all its element's atoms, and its marks are the means around their 10% and 90% points. Its count includes its share of the bonds, so a formally empty shell has one too.", "In our tests against measurement (in arXiv:1505.05245 and arXiv:2007.11150), r²SCAN put the d states of Zn and Cd 1.6 to 3.2 eV too high.", "Energies are from the Fermi level, and states are counted down to −17 eV. A shell may have gaps between its marks, so its centre is a mean and needn't be a level. Weight in a distant band can pull a mark far out, and the centre too.", "Densities of states are of both spins, and are converged to about 5%, except beside narrow peaks and in dips. Those at the Fermi level are averaged over about 0.1 eV, so beside a steep edge they take in its tail.", "The rest of the states lies in shells that aren't named, such as most elements' outer s, or in no orbital, as between the atoms. Most metals' empty p shells aren't projected on, so their neighbours' counts and shares take in part of that weight."], "caution": "The crystal's structure or ground state is in some doubt; see the notes after the results.", "values": {"filled_shells": {"Ti 3d": {"electrons_per_atom": 3.2, "centre_eV": -1.6, "lower_mark_eV": -4.8, "upper_mark_eV": -0.4}, "Zn 3d": {"electrons_per_atom": 9.9, "centre_eV": -7.54, "lower_mark_eV": -7.8, "upper_mark_eV": -7.3}, "Ga 4s": {"electrons_per_atom": 1.3, "centre_eV": -7.12, "lower_mark_eV": -8.8, "upper_mark_eV": -4.3}, "Ga 4p": {"electrons_per_atom": 3.0, "centre_eV": -2.98, "lower_mark_eV": -6.2, "upper_mark_eV": -1.2}}, "states_at_the_fermi_level_per_eV_per_atom": 0.62, "mean_states_per_eV_per_atom_in_ranges_from_the_fermi_level": {"−1.5 to 0 eV": 0.74, "−0.3 to 0 eV": 0.31, "0 to 0.3 eV": 0.94, "0 to 1.5 eV": 1.12}, "shares_at_the_fermi_level_percent": {"Ti 3d": 87, "Ga 4p": 2, "Zn 3d": 1, "the rest": 9}, "states_at_the_fermi_level_per_eV_per_atom_of_its_element": {"Ti 3d": 1.08, "Zn 3d": 0.016, "Ga 4s": 0.01, "Ga 4p": 0.17}}, "structure": {"cell": {"a": 4.405, "b": 13.222, "c": 6.292}, "sites": [["Ti", "4k", 0, 0, 0.2495], ["Ti", "8n", 0, 0.3332, 0.248], ["Zn", "2b", 0.5, 0, 0], ["Zn", "4i", 0, 0.1663, 0], ["Zn", "4j", 0, 0.1699, 0.5], ["Ga", "2c", 0.5, 0, 0.5]], "relaxed_in": "r²SCAN", "starting_structure": "a calculated one from the Alexandria database"}, "ground_state": {"method": "r²SCAN", "program": "our DFT code", "energy_above_hull_meV_per_atom": 51, "magnetic_order": "ferromagnetic", "kind_of_order_is_decided_in_this_method": false}, "notes_on_the_results": {"notes": ["Within 1.5 eV of the Fermi level the density of states, per eV and atom and averaged over about 0.1 eV, is highest (1.57) at the upper end of that range. Within 1.5 eV of the Fermi level it is lowest (0.23) at −0.20 eV.", "The remaining notes are on the crystal's structure and ground state.", "The magnetic order is undecided, since the lowest states are too close to rank with confidence. DFT often gives a metal weak moments that the real one lacks, so this one's may not be real."]}, "run_times": {"this_property": ["Our DFT code, r²SCAN single point with density of states (12 atoms, 486 k-points, 2,816-point k-mesh for the density of states, spin-polarised): 3.9 min on 16 vCPUs (AMD EPYC)."]}}